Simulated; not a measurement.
{"material": "Fm-3m ZrN(100) on P6₃/mmc La(0001)", "family": "joints between two conductors", "design": {"substrate": "La", "film": "ZrN", "fit": 1}, "method": "One abrupt interface between two stoichiometric slabs in vacuum, at 0 K, with the film strained to the substrate. Indices are on the axes of each space group's standard setting. Each crystal was relaxed beforehand in r²SCAN+rVV10 in VASP. The learned potential PET-MAD ranked its faces and endings, and with D3 chose the arrangement, and but for magnetic metals and some other magnets set the film's thinning and inner displacements and each slab's far face, which DFT holds as they are. r²SCAN+rVV10 in our DFT code (PAW, 480 eV, dipole correction) relaxed up to 6 Å on each side of the interface, and the same atoms of each slab alone, for up to three pairs of endings. The values are those of the pair with the highest work of separation less the cost of its two cuts, which is the potential's less what the bare slabs gain in DFT.", "check_against_measurements": {"summary": "The works were compared with published values for 30 pairs. The 6 pairs of solid elements, whose values rest on estimated surface energies, were 0.27 J/m² off (root mean square), but the 24 of a metal on a carbide, nitride or boride, mostly measured as liquid drops and then raised by 28% (the median by which the solid metals' calculated surface energies exceed their liquids' measured surface tensions), were 1.3 J/m² too high on average, and their differences hardly beat predicting none (1.15 against 1.26 J/m²). The work functions of 41 faces, nearly all of elements, were 0.31 eV off, and 0.11 eV too low on average. Works between other compounds, and the distance, are unchecked. About a fifth of the library was added after this comparison: most of its magnets, ordered alloys and semimetals, every crystal of over 24 atoms, and those with Pr, Nd or a noble gas.", "properties": {"work of separation": {"bar": "missed, with an error in a change of 1.18 J/m², against a bar of 0.45 and 1.44 for predicting no change", "least_change_taken_as_resolved": "1.45 J/m²"}, "contact potential": {"bar": "missed, with an error in a change of 0.41 eV, against a bar of 0.30 and 0.82 for predicting no change", "least_change_taken_as_resolved": "0.45 eV"}}}, "warnings": ["Nothing tests how far the two crystals would react in time, or whether this interface could be grown. Other faces, endings or oxygen contents can give very different values."], "substrate": {"formula": "La", "space_group": "P6_3/mmc", "lattice_lengths_A": [3.75, 3.75, 11.956], "face": "(0001)", "cells_in_the_ending": 1, "outer_planes_before_relaxing": "La, La at 3.0 Å", "bare_work_function_eV": 3.36}, "film": {"formula": "ZrN", "space_group": "Fm-3m", "lattice_lengths_A": [4.58, 4.58, 4.58], "face": "(100)", "cells_in_the_ending": 1, "outer_planes_before_relaxing": "ZrN, ZrN at 2.3 Å", "on_the_relaxed_bare_face": "each element's outermost atom lies at a depth of 0.0 Å for N and 0.2 Å for Zr", "note": "The lattice lengths are the unstrained crystal's, and the bare levels the strained film's.", "bare_work_function_eV": 2.23}, "fit": "8 cells of ZrN(100) on 7 of La(0001), with [01-1] along [1-100], in 85.3 Å² and 124 atoms; the film is strained by +1.3% and +0.3% in the plane and +0.0% along its normal", "values": {"work_of_separation_J_per_m2": 1.91, "shortest_distance_across_A": 2.63, "contact_potential_eV": -1.13}, "standard_errors": {}, "definitions": {"work_of_separation_J_per_m2": "The energy to part the interface into two relaxed slabs, with the film still strained.", "shortest_distance_across_A": "The shortest distance between an atom of the substrate and one of the film.", "contact_potential_eV": "The film's work function less the substrate's, on the bare faces that join."}, "search": ["the learned potential PET-MAD, with D3's dispersion, relaxed 32 placings, and has a work of separation of 1.99 J/m² for this one", "La ends, before relaxing and in one cell of its face, in La, La at 3.0 Å", "ZrN ends, before relaxing and in one cell of its face, in ZrN, ZrN at 2.3 Å"], "other_endings": [], "bonding": "shortest distance across 2.63 Å (N–La, the film's atom first); contacts within 1.17 times their covalent radii and 0.7 Å of both atoms' shortest: N–La 8.2 per nm² at 2.63–2.79 Å, Zr–La 5.9 per nm² at 3.29–3.39 Å", "structure": {"cell_A": [[0.0, 6.496, 0.0], [-13.126, -3.248, 0.0], [0.0, 0.0, 36.0]], "symbols": "La La La La La La La La La La La La La La La La La La La La La La La La La La La La Zr N Zr N Zr N Zr N Zr N Zr N Zr N Zr N Zr N Zr N Zr N Zr N Zr N Zr N Zr N Zr N Zr N Zr N Zr N Zr N Zr N Zr N Zr N Zr N Zr N Zr N Zr N Zr N Zr N Zr N Zr N Zr N Zr N Zr N Zr N Zr N Zr N Zr N Zr N Zr N Zr N Zr N Zr N Zr N Zr N Zr N Zr N Zr N", "substrate_atoms": 28, "positions_from_the_learned_potential_A": [[-11.25, 2.16, 6.51], [-11.24, -0.01, 9.28], [-9.01, 1.45, 12.34], [-10.5, -0.22, 15.27], [-7.5, 2.16, 6.51], [-7.49, -0.01, 9.28], [-5.47, 1.17, 12.21], [-7.08, -0.31, 15.29], [-9.37, -1.09, 6.51], [-9.36, 3.24, 9.28], [-7.74, -1.89, 12.36], [-10.02, 2.93, 15.26], [-3.75, 2.16, 6.51], [-3.74, -0.01, 9.28], [-1.92, 1.16, 12.18], [-3.69, -0.25, 15.3], [-5.62, -1.09, 6.51], [-5.61, 3.24, 9.28], [-3.72, 4.58, 12.58], [-6.36, 2.95, 15.32], [-13.12, -1.09, 6.51], [-13.11, 3.24, 9.28], [-11.57, -1.76, 12.39], [-0.35, 6.18, 15.29], [-1.87, 5.41, 6.51], [-1.86, 3.24, 9.28], [-12.83, 1.36, 12.34], [-1.04, 2.95, 15.33], [-3.7, 2.96, 29.29], [-2.06, 4.58, 29.49], [-2.06, 1.33, 27.12], [-3.7, 2.96, 27.15], [-3.7, 2.96, 24.85], [-5.34, 1.34, 24.85], [-2.06, 1.34, 22.56], [-3.7, 2.96, 22.56], [-3.7, 2.96, 20.3], [-2.06, 1.33, 20.26], [-2.07, 1.32, 18.05], [-3.7, 2.96, 18.01], [-3.7, -0.29, 29.29], [-2.06, 1.34, 29.49], [-2.06, 4.58, 27.12], [-3.7, -0.29, 27.15], [-3.7, -0.29, 24.85], [-5.34, 4.58, 24.85], [-2.06, 4.58, 22.56], [-3.7, -0.29, 22.56], [-3.7, -0.29, 20.28], [-2.06, 4.59, 20.26], [-2.08, 4.6, 18.06], [-3.7, -0.29, 17.96], [-6.98, 2.96, 29.29], [-5.34, 4.58, 29.49], [-5.34, 1.33, 27.12], [-6.98, 2.96, 27.15], [-6.98, 2.96, 24.85], [-8.62, 1.34, 24.85], [-5.34, 1.34, 22.56], [-6.98, 2.96, 22.56], [-6.98, 2.96, 20.27], [-5.35, 1.33, 20.26], [-5.33, 1.32, 18.05], [-6.93, 2.96, 17.98], [-6.98, -0.29, 29.29], [-5.34, 1.34, 29.49], [-5.34, 4.58, 27.12], [-6.98, -0.29, 27.15], [-6.98, -0.29, 24.85], [-8.62, -1.91, 24.85], [-5.34, 4.58, 22.56], [-6.98, -0.29, 22.56], [-7.0, -0.29, 20.27], [-5.35, 4.59, 20.26], [-5.33, 4.6, 18.06], [-6.99, -0.29, 17.99], [-10.26, 2.96, 29.29], [-8.62, -1.91, 29.49], [-8.63, 1.33, 27.12], [-10.26, 2.96, 27.15], [-10.27, 2.96, 24.85], [-11.91, 1.34, 24.85], [-8.62, 1.34, 22.56], [-10.27, 2.96, 22.56], [-10.26, 2.96, 20.25], [-8.63, 1.34, 20.23], [-8.61, 1.33, 17.99], [-10.24, 2.96, 17.97], [-10.26, -0.29, 29.29], [-8.62, 1.34, 29.49], [-8.63, -1.91, 27.12], [-10.26, -0.29, 27.15], [-10.27, -0.29, 24.85], [-11.91, -1.91, 24.85], [-8.62, -1.91, 22.56], [-10.27, -0.29, 22.56], [-10.27, -0.29, 20.25], [-8.63, -1.91, 20.23], [-8.61, -1.91, 17.99], [-10.28, -0.29, 17.97], [-0.42, 6.21, 29.29], [-11.9, -1.91, 29.49], [-11.91, 1.33, 27.12], [-0.42, 6.21, 27.15], [-0.42, 6.21, 24.85], [-2.06, 4.58, 24.85], [-11.91, 1.34, 22.56], [-0.42, 6.21, 22.56], [-0.41, 6.21, 20.27], [-11.9, 1.34, 20.23], [-11.92, 1.34, 17.99], [-0.41, 6.21, 18.0], [-0.42, 2.96, 29.29], [-11.9, 1.34, 29.49], [-11.91, -1.91, 27.12], [-0.42, 2.96, 27.15], [-0.42, 2.96, 24.85], [-2.06, 1.34, 24.85], [-11.91, -1.91, 22.56], [-0.42, 2.96, 22.56], [-0.42, 2.96, 20.27], [-11.9, -1.91, 20.23], [-11.92, -1.91, 17.98], [-0.47, 2.96, 17.99]], "relaxed_positions_A": [[-11.25, 2.16, 6.51], [-11.24, -0.01, 9.28], [-9.28, 1.16, 12.22], [-10.66, -0.32, 15.42], [-7.5, 2.16, 6.51], [-7.49, -0.01, 9.28], [-5.6, 1.14, 12.2], [-7.15, -0.32, 15.44], [-9.37, -1.09, 6.51], [-9.36, 3.24, 9.28], [-7.51, -2.11, 12.22], [-9.86, 2.9, 15.43], [-3.75, 2.16, 6.51], [-3.74, -0.01, 9.28], [-1.84, 1.13, 12.2], [-3.7, -0.26, 15.44], [-5.62, -1.09, 6.51], [-5.61, 3.24, 9.28], [-3.72, 4.33, 12.31], [-6.15, 2.87, 15.43], [-13.12, -1.09, 6.51], [-13.11, 3.24, 9.28], [-11.29, -2.1, 12.24], [-0.27, 6.15, 15.44], [-1.87, 5.41, 6.51], [-1.86, 3.24, 9.28], [-13.04, 1.13, 12.22], [-1.27, 2.86, 15.42], [-3.7, 2.92, 29.42], [-2.05, 4.55, 29.62], [-2.06, 1.3, 27.24], [-3.7, 2.92, 27.28], [-3.7, 2.92, 24.97], [-5.34, 1.3, 24.97], [-2.06, 1.3, 22.68], [-3.7, 2.92, 22.68], [-3.7, 2.92, 20.42], [-2.05, 1.29, 20.41], [-2.07, 1.29, 18.2], [-3.7, 2.92, 18.1], [-3.7, -0.33, 29.42], [-2.05, 1.3, 29.62], [-2.06, 4.54, 27.24], [-3.7, -0.33, 27.28], [-3.7, -0.33, 24.97], [-5.34, 4.55, 24.97], [-2.06, 4.55, 22.68], [-3.7, -0.33, 22.68], [-3.7, -0.33, 20.4], [-2.06, 4.55, 20.4], [-2.08, 4.54, 18.19], [-3.7, -0.33, 18.07], [-6.98, 2.92, 29.42], [-5.34, 4.55, 29.62], [-5.34, 1.3, 27.24], [-6.98, 2.92, 27.28], [-6.98, 2.92, 24.97], [-8.62, 1.3, 24.97], [-5.34, 1.3, 22.68], [-6.98, 2.92, 22.68], [-6.99, 2.92, 20.38], [-5.34, 1.29, 20.41], [-5.32, 1.29, 18.2], [-6.92, 2.92, 18.1], [-6.98, -0.33, 29.42], [-5.34, 1.3, 29.62], [-5.34, 4.54, 27.24], [-6.98, -0.33, 27.28], [-6.98, -0.33, 24.97], [-8.62, -1.95, 24.97], [-5.34, 4.55, 22.68], [-6.98, -0.33, 22.68], [-6.99, -0.33, 20.39], [-5.34, 4.55, 20.4], [-5.32, 4.55, 18.19], [-6.99, -0.33, 18.11], [-10.26, 2.92, 29.42], [-8.62, -1.95, 29.62], [-8.62, 1.3, 27.24], [-10.26, 2.92, 27.28], [-10.26, 2.92, 24.97], [-11.9, 1.3, 24.97], [-8.62, 1.3, 22.68], [-10.26, 2.92, 22.68], [-10.26, 2.92, 20.37], [-8.63, 1.3, 20.38], [-8.61, 1.3, 18.13], [-10.22, 2.92, 18.1], [-10.26, -0.33, 29.42], [-8.62, 1.3, 29.62], [-8.62, -1.95, 27.24], [-10.26, -0.33, 27.28], [-10.26, -0.33, 24.97], [-11.9, -1.95, 24.97], [-8.62, -1.95, 22.68], [-10.26, -0.33, 22.68], [-10.26, -0.33, 20.37], [-8.62, -1.95, 20.37], [-8.61, -1.95, 18.13], [-10.3, -0.33, 18.1], [-0.42, 6.17, 29.42], [-11.9, -1.95, 29.62], [-11.9, 1.3, 27.24], [-0.42, 6.17, 27.28], [-0.42, 6.17, 24.97], [-2.06, 4.55, 24.97], [-11.9, 1.3, 22.68], [-0.42, 6.17, 22.68], [-0.41, 6.17, 20.39], [-11.9, 1.3, 20.37], [-11.92, 1.3, 18.13], [-0.41, 6.16, 18.11], [-0.42, 2.92, 29.42], [-11.9, 1.3, 29.62], [-11.9, -1.95, 27.24], [-0.42, 2.92, 27.28], [-0.42, 2.92, 24.97], [-2.06, 1.3, 24.97], [-11.9, -1.95, 22.68], [-0.42, 2.92, 22.68], [-0.41, 2.92, 20.38], [-11.9, -1.95, 20.37], [-11.92, -1.95, 18.13], [-0.48, 2.92, 18.1]], "largest_force_eV_per_A": 0.053}, "run_times": ["structure search with the learned potential PET-MAD and D3 (124 atoms): 133 s on 16 vCPUs (AMD EPYC).", "r²SCAN+rVV10 relaxation of a slab in our DFT code, 2 runs (28 to 124 atoms): 134 to 2,623 s each on 16 vCPUs (AMD EPYC).", "r²SCAN+rVV10 single point of a slab in our DFT code, 2 runs (28 to 124 atoms): 129 to 1,729 s each on 16 vCPUs (AMD EPYC, Intel Xeon).", "r²SCAN+rVV10 relaxation of a slab in our DFT code (96 atoms): 80 s on 16 vCPUs (AMD EPYC).", "r²SCAN+rVV10 single point of a slab in our DFT code (96 atoms): 154 s on 16 vCPUs (AMD EPYC)."]}